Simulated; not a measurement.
{"formula": "Sr3Ag4Al2", "space_group": "C2/m", "property": "plasma frequency and Fermi velocity", "method": {"name": "r²SCAN", "program": "The DFT code and BoltzTraP2 26.3.1", "known_error": "In our tests on 28 metals, its plasma frequencies missed the measured ones by 13% in the median and were mostly too high, most of all in the magnets Fe and FeSn, at 1.7 and 2.6 times the measured."}, "notes": ["BoltzTraP2 interpolated the bands from 2018 irreducible k-points. The sums over the Fermi surface are at 300 K, without spin–orbit coupling. The plasma frequency is Drude's, unscreened. All electrons are taken to have one mean free path λ, which isn't calculated. Correlations that make electrons heavier are left out."], "structure": {"cell": {"a": 11.6, "b": 4.727, "c": 9.18, "beta": 111.24}, "sites": [["Sr", "2a", 0, 0, 0], ["Sr", "4i", 0.3696, 0, 0.3069], ["Ag", "4i", 0.1084, 0, 0.4199], ["Ag", "4i", 0.2757, 0, 0.9237], ["Al", "4i", 0.3306, 0, 0.6611]], "relaxed_in": "r²SCAN", "starting_structure": "a calculated one from the Alexandria database"}, "values": {"plasma_frequency_eV": 3.15, "rms_fermi_velocity_1e5_m_per_s": 4.27, "resistivity_times_mean_free_path_1e-16_ohm_m2": 23.9, "lowest_plasma_frequency_eV": 2.42, "highest_plasma_frequency_eV": 3.89, "resistivity_times_mean_free_path_along_best_axis_1e-16_ohm_m2": 16.0, "resistivity_times_mean_free_path_along_worst_axis_1e-16_ohm_m2": 40.2}, "ground_state": {"method": "r²SCAN", "program": "dft", "energy_above_hull_meV_per_atom": 36, "magnetic_order": "none"}, "notes_on_the_results": {"notes": ["The plasma frequency is 3.89 eV along b, 2.96 along c and 2.42 normal to the bc plane, with a root mean square of 3.15. On their own k-mesh, these sums have 0.54 states per eV and atom at the Fermi level.", "The resistivity times λ is 16.0 × 10⁻¹⁶ Ω m² along b, 26.3 along c and 40.2 normal to the bc plane, with a harmonic mean of 23.9."]}, "run_times": {"this_property": ["r²SCAN single point with band energies, 8 runs (9 atoms, 240 k-points): from 13 s (bands at 104 k-points) to 29 s (bands at 1,009 k-points) on 16 vCPUs (AMD EPYC), summing to 3.0 min.", "BoltzTraP2, band interpolation and Boltzmann transport, 4 runs (9 atoms, 6 bands): from 3 s (104 irreducible k-points) to 20 s (2,018 irreducible k-points) on 4 vCPUs (AMD EPYC), summing to 34 s.", "Together these used 51 vCPU-minutes."]}}